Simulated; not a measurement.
{"formula": "HfRu6Ga5", "space_group": "Cmmm", "property": "orbital make-up of the electronic states", "method": {"name": "r²SCAN, with Löwdin's projections of the states", "program": "our DFT code", "known_error": "In our tests on 61 crystals, our DFT code and VASP agreed within 0.05 eV on a centre and 1 point on a share nine times in ten, but another choice of orbitals often changes a share by 10 to 60% of itself, and typically moves a centre by 0.1 eV, or by 0.3 for an early metal's d and 0.7 for a metal's p."}, "notes": ["Our DFT code projects the states on free atoms' orbitals, made orthogonal by Löwdin's method, and our own script averages over energy, so counts and shares are approximate.", "A shell's centre is the mean energy of the middle 80% of its filled states, over all its element's atoms, and its marks are the means around their 10% and 90% points. Its count includes its share of the bonds, so a formally empty shell has one too.", "Energies are from the Fermi level, and states are counted down to −12 eV, or −17 for Hf 5d, Ga 4s and Ga 4p. A shell may have gaps between its marks, so its centre is a mean and needn't be a level. Weight in a distant band can pull a mark far out, and the centre too.", "Densities of states are of both spins, and are converged to about 5%, except beside narrow peaks and in dips. Those at the Fermi level are averaged over about 0.1 eV, so beside a steep edge they take in its tail.", "The rest of the states lies in shells that aren't named, such as most elements' outer s, or in no orbital, as between the atoms. Most metals' empty p shells aren't projected on, so their neighbours' counts and shares take in part of that weight.", "These states are calculated without spin–orbit coupling, which would split Hf 5d."], "structure": {"cell": {"a": 4.307, "b": 12.852, "c": 6.085}, "sites": [["Hf", "2a", 0, 0, 0], ["Ru", "4l", 0, 0.5, 0.265], ["Ru", "8n", 0, 0.173, 0.2536], ["Ga", "2d", 0, 0, 0.5], ["Ga", "4i", 0, 0.3379, 0], ["Ga", "4j", 0, 0.3348, 0.5]], "relaxed_in": "r²SCAN", "starting_structure": "a calculated one from the Alexandria database"}, "values": {"filled_shells": {"Hf 5d": {"electrons_per_atom": 2.8, "centre_eV": -2.89, "lower_mark_eV": -6.1, "upper_mark_eV": -1.1}, "Ru 4d": {"electrons_per_atom": 7.4, "centre_eV": -2.1, "lower_mark_eV": -4.7, "upper_mark_eV": -0.4}, "Ga 4s": {"electrons_per_atom": 1.0, "centre_eV": -7.34, "lower_mark_eV": -9.3, "upper_mark_eV": -4.1}, "Ga 4p": {"electrons_per_atom": 2.1, "centre_eV": -3.7, "lower_mark_eV": -7.4, "upper_mark_eV": -1.1}}, "states_at_the_fermi_level_per_eV_per_atom": 0.78, "mean_states_per_eV_per_atom_in_ranges_from_the_fermi_level": {"−1.5 to 0 eV": 1.09, "−0.3 to 0 eV": 0.92, "0 to 0.3 eV": 0.55, "0 to 1.5 eV": 0.26}, "shares_at_the_fermi_level_percent": {"Ru 4d": 85, "Ga 4p": 8, "Hf 5d": 2, "Ga 4s": 1, "the rest": 4}, "states_at_the_fermi_level_per_eV_per_atom_of_its_element": {"Hf 5d": 0.2, "Ru 4d": 1.32, "Ga 4s": 0.021, "Ga 4p": 0.15}}, "ground_state": {"method": "r²SCAN", "program": "our DFT code", "energy_above_hull_meV_per_atom": 0, "magnetic_order": "none"}, "notes_on_the_results": {"notes": ["Within 1.5 eV of the Fermi level the density of states, per eV and atom and averaged over about 0.1 eV, is highest (1.35) at −0.70 eV. Within 1.5 eV of the Fermi level it is lowest (0.14) at +1.20 eV."]}, "run_times": {"this_property": ["Our DFT code, r²SCAN single point with density of states (12 atoms, 486 k-points, 2,816-point k-mesh for the density of states): 47 s on 16 vCPUs (AMD EPYC)."]}}